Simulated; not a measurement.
{"material": "amorphous Ge₃₈Ga₂₇Se₃₅", "family": "selector and phase-change alloys", "design": {"base": "Ge", "second": "Ga", "second_percent": 27, "third": "Se", "third_percent": 35, "fourth": null, "fourth_percent": 0}, "nominal_atomic_percent": {"Ga": 27.0, "Ge": 38.0, "Se": 35.0}, "method": "One cell of this glass, which learned potentials quenched from the melt and DFT then relaxed. One cell's values scatter about the glass's. The melts were cooled under a load, which was chosen to bring six trial glasses near their measured densities. So fast a quench leaves more disorder than a real glass has, and the composition may really crystallise or unmix. VASP then calculated the cells in r²SCAN+rVV10 at one k-point, without spin. A cell counts as relaxed if no force is over 0.15 eV/Å. A learned potential proposes how the ions follow a strain or a field, and directions in which it slides are pinned. That can leave one cell's modulus a fifth too high. The moduli are Voigt's averages, an upper bound. Neighbours are counted within 0.4 Å of the sum of their covalent radii but not across four-membered rings, and their means are over the atoms. The mean bond length averages each kind of bond's median. The formation energy is from the elements' crystals and molecules, whose runs had their own cutoff and k-meshes, with no correction. The electrons' responses are plain r²SCAN's. The spectrum is of independent electrons on a finer mesh, with the empty bands raised by HSE06's shift. Tauc's line is fitted where α is 100,000 to 400,000 per cm. The index is at 1550 nm, from that spectrum alone. The index leaves out the defects' absorption, below the Tauc gap or under 0.25 eV in r²SCAN. A nearly gapless cell's index can be a fifth from the others'.", "check_against_measurements": {"summary": "Against measurements on chalcogenide films and glasses, this method's mean error, and its root-mean-square error in a change, were: density 3% low and 4% (32 cases, and 1 with no value); Young's modulus 14% low and 20% (32 cases); index 7% high and 11% (18 cases); dielectric constant κ 4% high and 24% (8 cases, and 2 with no value); Tauc gap 22% low and 29% (27 cases). Over amorphous materials of all sorts, they were 1% high and 2% for 50 bond lengths, and 1% high and 13% for 53 coordination numbers. Between like materials the Tauc gap did no better than predicting no change. There were too few cases to judge dielectric constant κ. No formation energy or thermal conductivity was compared.", "properties": {"density": {"bar": "met", "least_change_taken_as_resolved": "10%"}, "Young's modulus": {"bar": "missed, with an error in a change of 20%, against a bar of 13% and 44% for predicting no change", "least_change_taken_as_resolved": "22%"}, "refractive index": {"bar": "missed, with an error in a change of 11%, against a bar of 3.5% and 22% for predicting no change", "least_change_taken_as_resolved": "13%"}, "mean bond length": {"bar": "missed, with an error in a change of 2.7% among films, against a bar of 2% and 22% for predicting no change", "least_change_taken_as_resolved": "4%"}, "mean coordination number": {"bar": "missed, with an error in a change of 13% (15% among films), against a bar of 10% and 69% for predicting no change", "least_change_taken_as_resolved": "17%"}}, "failed": {"Tauc gap, between like materials": "an error in a change of 29%, against a bar of 9% and 24% for predicting no change"}}, "atoms_in_the_cell": {"Ga": 28, "Ge": 39, "Se": 36}, "density_g_per_cm3": 5.034, "youngs_modulus_gpa": 58.819, "mean_coordination": 3.534, "mean_bond_length_angstrom": 2.477, "formation_energy_ev_per_atom": -0.233, "static_dielectric_constant": 16.305, "refractive_index": 3.485, "tauc_gap_ev": 1.048, "bulk_modulus_gpa": 39.418, "shear_modulus_gpa": 23.503, "electronic_dielectric_constant": 11.253, "hse06_gap_between_levels_at_gamma_ev": 1.438, "failures": [], "structure_from_the_learned_potential": {"cubic_cell_side_angstrom": 13.636, "positions_angstrom": {"Ga": [[6.786, 12.776, 10.49], [9.516, 5.105, 13.338], [1.349, 10.412, 8.162], [6.559, 7.209, 9.594], [3.502, 0.275, 7.827], [7.787, 11.72, 7.328], [9.363, 10.647, 2.642], [7.329, 12.979, 5.056], [9.435, 2.255, 3.008], [8.59, 10.238, 12.156], [3.372, 7.723, 7.11], [0.456, 0.531, 8.922], [3.719, 7.203, 13.206], [1.883, 10.919, 0.838], [3.242, 8.193, 3.085], [6.959, 7.654, 0.797], [12.089, 10.614, 13.345], [12.776, 7.7, 10.211], [1.132, 12.302, 4.494], [2.864, 3.711, 6.69], [0.108, 0.381, 12.757], [0.291, 5.537, 0.242], [4.539, 12.719, 2.18], [4.582, 4.338, 11.766], [2.536, 3.189, 11.058], [6.06, 5.25, 6.343], [9.163, 7.397, 3.509], [5.557, 1.518, 8.358]], "Ge": [[11.638, 2.916, 6.437], [11.682, 11.032, 2.077], [0.913, 6.01, 9.523], [2.964, 13.57, 5.503], [1.227, 10.228, 5.731], [12.607, 8.952, 2.979], [1.137, 4.915, 2.496], [11.58, 3.087, 3.93], [9.094, 2.566, 6.578], [9.211, 0.329, 1.407], [5.308, 4.92, 4.013], [1.206, 8.828, 1.85], [3.202, 2.41, 0.938], [12.922, 8.769, 5.435], [5.315, 1.382, 1.632], [3.224, 2.213, 4.754], [11.104, 12.826, 7.088], [3.01, 5.913, 3.793], [6.537, 2.89, 11.872], [12.66, 5.287, 3.723], [13.058, 1.499, 2.764], [7.991, 1.713, 8.524], [2.098, 5.922, 6.083], [7.671, 9.378, 9.976], [12.031, 3.306, 10.219], [7.723, 1.737, 4.698], [8.329, 3.344, 10.299], [11.329, 6.93, 2.498], [5.518, 2.504, 3.81], [12.619, 5.033, 7.882], [8.432, 5.541, 9.177], [13.308, 6.351, 5.873], [7.388, 1.939, 0.41], [12.598, 12.828, 3.511], [1.636, 2.58, 2.849], [11.582, 6.295, 0.168], [11.523, 10.223, 7.043], [9.339, 13.581, 12.543], [4.803, 8.687, 1.218]], "Se": [[8.915, 9.104, 0.695], [4.442, 6.565, 10.843], [2.024, 2.374, 8.732], [2.024, 12.88, 2.201], [2.716, 8.764, 9.144], [5.829, 7.501, 7.222], [2.147, 12.487, 9.348], [10.602, 11.51, 11.688], [9.092, 9.641, 7.91], [4.909, 12.306, 4.594], [8.303, 3.921, 1.534], [6.838, 6.738, 3.163], [8.515, 4.984, 6.754], [1.313, 7.693, 13.217], [4.938, 3.921, 8.09], [12.74, 10.016, 9.183], [12.333, 1.71, 0.483], [12.481, 0.721, 10.651], [0.358, 4.382, 11.528], [10.524, 13.07, 4.749], [5.97, 10.974, 9.075], [13.094, 0.761, 6.742], [5.32, 1.026, 10.824], [7.553, 6.236, 12.541], [11.533, 8.273, 12.315], [4.322, 10.942, 0.346], [4.005, 4.766, 0.46], [7.655, 12.349, 2.558], [10.846, 6.148, 9.292], [7.192, 12.18, 12.754], [10.133, 3.153, 11.879], [8.861, 9.424, 4.635], [3.439, 9.398, 5.261], [2.4, 1.179, 12.572], [8.822, 13.229, 9.199], [0.559, 11.591, 12.508]]}}, "structure_relaxed_by_dft": {"cubic_cell_side_angstrom": 13.601, "positions_angstrom": {"Ga": [[6.762, 12.719, 10.401], [9.488, 5.1, 13.292], [1.441, 10.371, 8.21], [6.451, 7.179, 9.578], [3.576, 0.203, 7.824], [7.799, 11.608, 7.285], [9.353, 10.622, 2.637], [7.367, 12.942, 5.075], [9.433, 2.295, 2.978], [8.537, 10.234, 12.126], [3.293, 7.643, 7.102], [0.602, 0.098, 9.058], [3.7, 7.109, 13.206], [1.861, 10.888, 0.859], [3.265, 8.166, 3.116], [6.982, 7.643, 0.831], [12.03, 10.589, 13.297], [12.784, 7.749, 10.104], [1.119, 12.293, 4.537], [2.767, 3.678, 6.675], [0.125, 0.391, 12.768], [0.299, 5.517, 0.207], [4.524, 12.68, 2.145], [4.565, 4.252, 11.679], [2.553, 3.063, 10.9], [5.937, 5.24, 6.319], [9.149, 7.383, 3.525], [5.557, 1.548, 8.32]], "Ge": [[11.52, 2.825, 6.408], [11.663, 11.057, 2.078], [0.768, 5.901, 9.292], [3.002, 13.505, 5.481], [1.26, 10.21, 5.773], [12.582, 9.003, 3.054], [1.127, 4.919, 2.473], [11.539, 3.15, 3.926], [9.019, 2.8, 6.472], [9.208, 0.369, 1.364], [5.244, 4.897, 3.969], [1.209, 8.806, 1.923], [3.143, 2.385, 0.93], [12.774, 8.883, 5.54], [5.285, 1.384, 1.581], [3.243, 2.218, 4.745], [11.166, 0.371, 7.119], [2.972, 5.893, 3.791], [6.554, 2.861, 11.806], [12.613, 5.341, 3.679], [13.013, 1.554, 2.787], [7.993, 1.758, 8.414], [1.967, 5.885, 6.082], [7.549, 9.349, 9.963], [12.091, 3.266, 10.124], [7.719, 1.751, 4.653], [8.341, 3.338, 10.238], [11.321, 7.0, 2.459], [5.533, 2.492, 3.765], [12.384, 4.951, 7.72], [8.355, 5.574, 9.152], [13.154, 6.425, 5.859], [7.366, 1.955, 0.393], [12.573, 12.862, 3.518], [1.644, 2.578, 2.871], [11.557, 6.295, 0.138], [11.428, 10.554, 7.098], [9.303, 13.574, 12.464], [4.811, 8.637, 1.232]], "Se": [[8.943, 9.079, 0.692], [4.341, 6.492, 10.805], [1.909, 2.178, 8.613], [2.034, 12.877, 2.15], [2.666, 8.611, 9.188], [5.746, 7.494, 7.209], [2.493, 12.295, 9.514], [10.546, 11.483, 11.613], [8.974, 9.514, 7.96], [4.936, 12.288, 4.564], [8.263, 3.968, 1.525], [6.793, 6.788, 3.232], [8.381, 5.158, 6.687], [1.306, 7.704, 13.203], [4.838, 3.935, 8.097], [12.771, 10.068, 9.225], [12.377, 1.838, 0.479], [12.514, 0.665, 10.639], [0.431, 4.36, 11.438], [10.569, 13.146, 4.856], [5.876, 10.953, 8.993], [13.36, 12.96, 6.978], [5.314, 1.009, 10.769], [7.504, 6.215, 12.526], [11.524, 8.263, 12.228], [4.311, 10.856, 0.316], [4.076, 4.675, 0.458], [7.676, 12.339, 2.562], [10.767, 6.117, 9.274], [7.163, 12.191, 12.704], [10.165, 3.186, 11.809], [8.874, 9.421, 4.662], [3.469, 9.344, 5.291], [2.435, 1.142, 12.525], [8.804, 13.185, 9.121], [0.546, 11.554, 12.482]]}}, "run_times": ["melt and quench on a learned NEP in LAMMPS, and an anneal on PET-MAD-S 1.6, 6 runs (97 to 103 atoms): 1,007 to 1,607 s each on 4 vCPUs (AMD EPYC).", "r²SCAN+rVV10 relaxation in VASP, 6 runs (97 to 103 atoms): 354 to 989 s each on 16 vCPUs (AMD EPYC, Intel Xeon).", "r²SCAN response to a field in VASP, 3 runs (97 to 103 atoms): 1,316 to 1,507 s each on 16 vCPUs (AMD EPYC, Intel Xeon).", "r²SCAN+rVV10 force constants in VASP, 3 runs (97 to 103 atoms): 523 to 703 s each on 16 vCPUs (AMD EPYC, Intel Xeon).", "r²SCAN+rVV10 elastic constants in VASP, 6 runs (97 to 103 atoms): 363 to 1,012 s each on 16 vCPUs (AMD EPYC, Intel Xeon).", "HSE06 levels in VASP, 4 runs (97 to 103 atoms): 108 to 162 s each on 16 vCPUs (AMD EPYC, Intel Xeon).", "r²SCAN optical spectrum in VASP, 4 runs (97 to 103 atoms): 331 to 564 s each on 16 vCPUs (AMD EPYC, Intel Xeon).", "r²SCAN response to a field in VASP, with no result: 120 s on 16 vCPUs (AMD EPYC)."]}